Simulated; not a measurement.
{"formula": "CuInTe2", "space_group": "Pmn2_1", "property": "lattice thermal conductivity", "of": {"temperature_K": 300}, "method": {"name": "the phonons' Boltzmann equation with three-phonon, four-phonon and isotope scattering but none by electrons, and wave-like tunnelling between branches, on forces from r²SCAN+rVV10", "program": "The DFT code, phono3py 4.13 and FourPhonon 1.3, with our own scripts for the force constants", "known_error": "In our test of r²SCAN near 300 K on 44 crystals that are bonded in three dimensions, it lay typically 13% above single crystals' measured values and 50% above polycrystals', and one in ten was off by a factor of 2. None of those was a metal or a magnet, or held hydrogen."}, "notes": ["The crystal is taken as perfectly ordered, and any mixing of its elements on one kind of site, as in a solid solution, would usually lower the conductivity, and greatly if their masses differ widely.", "The conductivity is a mean over directions, for the perfect lattice as it is at 0 K, whether or not that survives to this temperature.", "The force constants were fitted to the forces in 178 randomly displaced supercells, without the long-range forces of Born charges, which need a gap.", "The strongest bonds set the cubic forces' share, which says little of a loosely held atom.", "The carriers' medians are weighted by the heat that each mode carries, and that of the free path needn't be the product of the other two. These medians follow whichever modes still carry the heat, so more scattering can raise them.", "Branches are counted from the lowest at each wavevector.", "The phonons' mesh has 1,155 wavevectors, and a listed mode's share of the heat is that of all its equivalent wavevectors together. The modes nearest Γ also stand for the longer waves that the mesh misses, so their shares, and those of the lowest frequencies, depend on the mesh. The four-phonon rates are sampled at random, so the lifetime and share of a mode that is scattered mostly that way can be far off.", "Tunnelling between branches is in the conductivity, and is left out of the shares of the heat and of the medians.", "The grains' walls are taken to scatter every phonon. The values by axis within one grain include tunnelling.", "An element's sites are numbered in the order in which the structure lists them.", "The heat capacity and the diffusivity too are the vibrations' alone.", "The supercells' electrons are smeared by 0.2 eV, which weakens any anomaly that comes from the Fermi surface.", "Wavevectors q are in the reciprocal axes of the conventional cell.", "The values leave out spin–orbit coupling.", "The remaining notes are on the crystal's structure and ground state.", "r²SCAN+rVV10 puts Cu's and Ag's filled d levels too high, so such a compound's gap is typically 0.6 to 1.1 eV too narrow, and can close."], "structure": {"cell": {"a": 4.399, "b": 8.812, "c": 6.174}, "sites": [["Cu", "2a", 0, 0.1095, 0], ["In", "2a", 0, 0.6461, 0.0336], ["Te", "2a", 0, 0.3549, 0.2373], ["Te", "2a", 0, 0.9, 0.2892]], "relaxed_in": "r²SCAN+rVV10", "starting_structure": "a calculated one from the Alexandria database"}, "values": {"conductivity_W_per_m_K": 5.3, "conductivity_by_axis_W_per_m_K": {"a": 6.0, "b": 4.8, "c": 5.0}, "isotopically_pure_conductivity_W_per_m_K": 5.3, "conductivity_in_100_nm_grains_W_per_m_K": 2.7, "conductivity_by_axis_within_one_100_nm_grain_W_per_m_K": {"a": 3.1, "b": 2.5, "c": 2.4}, "frequency_below_which_heat_is_carried_in_100_nm_grains_cm-1": {"50%": 39, "90%": 79}, "percent_of_heat_by_the_lowest_three_branches_in_100_nm_grains": 53, "lattice_thermal_diffusivity_mm2_per_s": 3.9, "isochoric_heat_capacity_MJ_per_m3_K": 1.34, "heat_carriers": {"median_free_path_nm": 110, "median_speed_km_per_s": 1.7, "median_lifetime_ps": 65, "percent_of_heat_capacity_that_carries_half_the_heat": 0.93}, "frequency_below_which_heat_is_carried_cm-1": {"50%": 27, "90%": 64}, "percent_of_heat_by_frequency_cm-1": {"0 to 10": 5, "10 to 20": 27, "20 to 30": 24, "30 to 40": 17, "40 to 50": 9, "50 to 60": 7, "60 to 70": 4, "70 to 80": 3, "80 to 90": 2, "over 90": 3}, "percent_of_heat_by_branch": {"1": 30, "2": 25, "3": 18, "4": 4, "5": 3, "6": 3, "7 to 24": 17}, "modes_that_carry_the_most_heat": [{"branch": 3, "at": "q = (0, 0, 1/11)", "equivalent_wavevectors": 2, "frequency_cm-1": 16, "speed_km_per_s": 3.2, "lifetime_ps": 210, "percent_of_heat": 2.3}, {"branch": 2, "at": "q = (1/15, 0, 0)", "equivalent_wavevectors": 2, "frequency_cm-1": 10, "speed_km_per_s": 2.0, "lifetime_ps": 500, "percent_of_heat": 2.2}, {"branch": 1, "at": "q = (1/15, 1/7, 1/11)", "equivalent_wavevectors": 8, "frequency_cm-1": 13, "speed_km_per_s": 1.7, "lifetime_ps": 230, "percent_of_heat": 2.1}, {"branch": 3, "at": "q = (1/15, 0, 1/11)", "equivalent_wavevectors": 4, "frequency_cm-1": 26, "speed_km_per_s": 3.6, "lifetime_ps": 87, "percent_of_heat": 2.0}, {"branch": 1, "at": "q = (0, 0, 1/11)", "equivalent_wavevectors": 2, "frequency_cm-1": 10, "speed_km_per_s": 2.0, "lifetime_ps": 500, "percent_of_heat": 1.9}, {"branch": 3, "at": "q = (1/15, 1/7, 1/11)", "equivalent_wavevectors": 8, "frequency_cm-1": 31, "speed_km_per_s": 3.3, "lifetime_ps": 52, "percent_of_heat": 1.8}, {"branch": 1, "at": "q = (1/15, 0, 0)", "equivalent_wavevectors": 2, "frequency_cm-1": 7, "speed_km_per_s": 1.4, "lifetime_ps": 930, "percent_of_heat": 1.8}, {"branch": 3, "at": "q = (0, 1/7, 1/11)", "equivalent_wavevectors": 4, "frequency_cm-1": 27, "speed_km_per_s": 3.7, "lifetime_ps": 66, "percent_of_heat": 1.7}], "heat_capacity_weighted_anharmonic_linewidth_percent_of_frequency": 2.0, "cubic_forces_at_classical_thermal_displacements_percent_of_harmonic": 23, "four_phonon_percent_of_heat_carrying_phonons_scattering": 16, "tunnelling_percent_of_conductivity": 1}, "measured": ["Measured on CuInTe2 (chalcopyrite, I-42d): thermal conductivity 4.9 W/(m K) (300 K).", "Measured on InCuTe2 (I-42d): thermal conductivity 4.8 W/(m K) (300 K, less the electrons' part).", "Measured on CuInTe2 (I-42d): thermal conductivity 4.4 W/(m K) (polycrystal, 98% dense, 300 K, absolute steady-state method)."], "ground_state": {"method": "r²SCAN+rVV10", "program": "dft", "energy_above_hull_meV_per_atom": 49, "magnetic_order": "none"}, "notes_on_the_results": {"notes": ["In r²SCAN+rVV10 the crystal has no gap, or one of under 0.1 eV. Heat that electrons carry, which is most of a good metal's, is left out, and so is their scattering of phonons. In our test, InAs, InSb and black phosphorus, whose calculated gaps are under 0.1 eV, came within 13% of their measured conductivities. Cu, TiC and θ-TaN came within 15% of the lattice's part in published calculations that have that scattering, but W was 4 times as high. Al was about 2 to 3.5 times as high as published even without it. TiN, HfN, TaC and NbC, which were checked for their high values, were 4 to 9 times as high as published lattice parts.", "The conductivity would be 21% higher without four-phonon scattering, and 1% lower in the relaxation-time approximation.", "Our own correction for the longest sound waves, which phono3py's mesh samples poorly, gives 12% of the conductivity.", "By the fitted force constants, the lowest optical mode at Γ is 39 cm⁻¹, moving the atoms mostly along a, with 55% of its kinetic energy on Te (35% on Te2 and 20% on Te1), 25% on In and 21% on Cu; and the lowest mode of the waves that double the cell, at q = (0, 1/2, 0), is 24 cm⁻¹, moving the atoms mostly along a, with 62% of its kinetic energy on Te (52% on Te2) and 28% on Cu. Under 40 cm⁻¹ the fit can be off by tens of cm⁻¹, and can hide a weak instability. A mode can be low because its atoms are heavy, so these shares needn't show which atom is held most loosely.", "A separate calculation of its harmonic spectrum, by frozen waves, found no imaginary mode at its own wavevectors.", "The remaining notes are on the crystal's structure and ground state.", "The crystal lies 49 meV per atom above another structure of this formula, a measured one (COD 1542207) in space group I-42d."]}, "run_times": {"this_property": ["Drawing of randomly displaced supercells: 1 s on 4 vCPUs (AMD EPYC).", "r²SCAN+rVV10 single point, 182 runs: from 11 s (32 atoms, 18 k-points) to 71 s (40 atoms, 48 k-points) on 16 vCPUs, summing to 76 min.", "phono3py and FourPhonon, phonon Boltzmann transport with three-phonon scattering and randomly sampled four-phonon processes, after a fit of force constants to given forces (8 atoms, 1,155 three-phonon q-points): 2.7 min on 16 vCPUs (AMD EPYC).", "Together these used 21 vCPU-hours."]}}